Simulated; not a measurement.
{"formula": "Ba6Ga3O", "space_group": "P2_1", "property": "magnetic ground state among collinear orders", "method": {"name": "r²SCAN", "program": "dft", "known_error": "On metals with no moment on V to Ni or in an f shell in our tests, it told rightly whether a magnet has a net moment or is an antiferromagnet in 4 of 7, gave moments to 7 of 18 that have no magnetic order, and made weak magnets' moments several times too large. Its competing phases and elements may have used any of our builds. Put on one zero, their energies agreed within 0.13 meV per atom in nine of ten, but about one magnetic run in fifty ended in another state."}, "notes": ["The moments are spins alone, and a site's is that within a sphere whose radius is about 0.4 of its atom's shortest bond.", "A label such as Ba2 counts that element's sites, in the structure's order.", "The polarisation is averaged over about 0.1 eV.", "r²SCAN can give a metal moments that are too large, or that the real one lacks, and can choose the wrong order."], "caution": "Some of these results are doubtful; see the notes after them.", "structure": {"cell": {"a": 9.709, "b": 7.923, "c": 11.235, "beta": 115.22}, "sites": [["Ba", "2a", 0.0558, 0, 0.0202], ["Ba", "2a", 0.0811, 0.9161, 0.413], ["Ba", "2a", 0.3179, 0.1359, 0.8036], ["Ba", "2a", 0.3212, 0.6545, 0.8292], ["Ba", "2a", 0.3425, 0.6459, 0.2988], ["Ba", "2a", 0.3862, 0.1542, 0.332], ["Ga", "2a", 0.0445, 0.3894, 0.3285], ["Ga", "2a", 0.2702, 0.3968, 0.5394], ["Ga", "2a", 0.3213, 0.3756, 0.05], ["O", "2a", 0.2002, 0.9126, 0.2497]], "relaxed_in": "r²SCAN", "starting_structure": "a calculated one from the Alexandria database"}, "values": {"magnetic_order": "ferromagnetic", "kind_of_order_is_decided_in_this_method": true, "net_moment_μB_per_formula_unit": 1.0, "magnetisation_T": 0.03, "site_moments_μB": {"Ba2": 0.03, "Ba3": 0.03, "Ga3": -0.26, "Ga1": 0.07}, "spin_polarisation_at_fermi_level_percent": 93, "whole_band_gap_of_the_insulating_spin_eV": 0.22}, "ground_state": {"method": "r²SCAN", "program": "dft", "energy_above_hull_meV_per_atom": 62}, "notes_on_the_results": {"notes": ["By their coarse meshes of k-points, the list's energies can be several meV off.", "The runs in the list of orders had another structure, spin state or filling of the orbitals than the ground state, so their energies don't measure the coupling of its spins.", "The crystal's relaxation began in space group Cmc2_1 with 20 atoms in the primitive cell, and didn't keep that symmetry.", "This is the lowest state found from 13 collinear starts. The list's distances and energies, per magnetic atom, are from rougher runs with fewer k-points, on one structure from earlier in the search, far from the final one. With the two compared states relaxed and with the full k-points, the best other state (spins opposed in half of the pairs at 8.41 Å) lies 15.2 meV per magnetic atom higher. Most of the moment lies outside the spheres of the atoms that count as magnetic, so these energies aren't couplings between those atoms' spins. The atoms that count as magnetic here are 1/3 of the Ga.", "Parallel spins gain 243 meV per magnetic atom by a distortion that changes the crystal's symmetry, to which an opposed order led, and the comparison allows for that.", "It is a half-metal, with its gap in the minority spin. The polarisation's average reaches an edge of that gap, so the polarisation isn't a half-metal's 100% in the other spin, and the crystal may only be near one."]}}